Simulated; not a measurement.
{"fragment": "SiClF2", "formula": "SiClF2", "face": "C54-TiSi₂(131)", "about": "Part of a network of reactions for the thermal atomic layer deposition of TiSi2 on itself. The slab was cut from the crystal at rev-vdW-DF2's lattice (a = 4.805, b = 8.267, c = 8.541 Å), and is 7.5 Å thick, with its lowest 50% of atoms held and Si and Ti outermost. In rev-vdW-DF2 its surface energy is 10% above that of the lowest face that was tried, (111), at chemical potentials midway between those of the film's equilibria with its two neighbouring solids. In rev-vdW-DF2's tests of this slab with Cl, CO and an adatom, a finer k-mesh than the energies' moved an energy of adsorption by up to 0.01 eV (0.8%), a wider cell (where the site was the same) by 0.008 eV (0.5%), and more held layers by 0.01 eV (0.7%), where the percentages are of those energies' mean size. By rev-vdW-DF2's static energies this ending would take up more Si even at the film's Si-poor limit, so a lone fragment here binds to a face that would probably be partly covered. The film is taken to be this form of the crystal, though it may grow in another, or be amorphous.", "method": "Plane-wave PAW DFT. rev-vdW-DF2 made the structures and vibrations, from starts that learned potentials proposed, and r²SCAN+rVV10, optB88-vdW and RPBE are single points on those structures. optB88-vdW is close kin to rev-vdW-DF2, so their agreement shows little, and RPBE has no dispersion, so it binds large fragments too weakly. A star marks what is adsorbed. Each fragment is alone in its cell on a clean face, where a film that grows is crowded and rough. Energies are electronic, with no zero-point energy unless they say so. The slab is Ti24Si48, with its lowest 36 atoms held, in a cell of 1.11 nm² by 25 Å, with a dipole correction. Its k-mesh is 2×2 shifted for structures and 3×3 shifted for energies, which are extrapolated from a Gaussian smearing of 0.2 eV. Each energy had a search for lower electronic states. rev-vdW-DF2's also tested for a magnet, and the other methods have spin only where it found one. Free molecules and solids were relaxed in rev-vdW-DF2 too, in cells and meshes of their own, and each method has one cutoff for them and the slab. Atoms count as bonded within 1.22 times the sum of their covalent radii plus 0.1 Å, and hollows of different stacking aren't told apart. Wavenumbers are with the slab held still, so by the reduced mass the stretch of a bond to one of its atoms is too low, by up to about half where that atom is much the lighter.", "search": "The learned potential PET-MAD relaxed 112 starts, which were made by docking it at random sites. It then tried 64 changes to the lowest. Another learned potential relaxed 144 more starts. DFT relaxed 4 of the proposed structures.", "known_errors": ["Against 9 binding energies of H, O and small molecules on Ru, Rh and Ir, derived from measurements, the mean absolute error was 0.33 eV (29% of the mean size) in rev-vdW-DF2, 0.49 (43%) in r²SCAN+rVV10, 0.33 (29%) in optB88-vdW and 0.29 (25%) in RPBE. In rev-vdW-DF2, all of them were too strong. RPBE's error is mostly that of NH₃ and two alkanes, which it binds too weakly or not at all. In rev-vdW-DF2, 7 differences between them of over 0.2 eV (0.61 on average) were 25% off, and 100% had the right sign. So rev-vdW-DF2 missed our pass mark (0.2 eV and 25%, with differences under 50% off and 85% right in sign). Trends between faces are barely tested. No measured case had a halogen, a precursor or a large ligand, or was on Mo or a compound.", "A random 75 early fragments were searched again, about three times as hard and from another seed. In rev-vdW-DF2 that found a state over 0.1 eV lower (3% of a mean formation energy) in 6 of them, by at most 0.8 eV. The larger ones among them had had about 50 to 65 starts on PET-MAD, where later ones have 112."], "first_starts_that_became_something_else_on_PET-MAD": {"SiF2* + Cl*": 18, "SiClF* + F*": 3, "SiF* + Cl* + F*": 1, "Cl* + 2 F* + Si*": 1}, "formation_energy_eV": {"reaction": "2 HF(g) + SiH4(g) + HCl(g) → SiClF2* + 3.5 H2(g)", "rev-vdW-DF2": -5.07, "r²SCAN+rVV10": -5.41, "optB88-vdW": -5.17, "RPBE": -3.92, "range": "1.49 eV, 30% of their mean size (0.34 eV without RPBE)", "signs": "agree"}, "in_rev-vdW-DF2": {"bonded": "F to 1 Ti; Si to 3 Si and 2 Ti; Cl to 1 Ti", "bonds_to_the_slab_Å": {"F1–Ti(s)": [2.1], "Si2–Si(s)": [2.46, 2.52, 2.56], "Si2–Ti(s)": [2.79, 2.94], "Cl4–Ti(s)": [2.4]}, "own_bonds_Å": {"F1–Si2": 1.78, "Si2–F3": 1.62, "Si2–Cl4": 2.43}, "bader_charge_e": -0.72, "bader_charges_e": {"F1": -0.83, "Si2": 1.6, "F3": -0.85, "Cl4": -0.64}, "work_function_eV": {"clean": 4.38, "with_it": 5.05}, "d_band_centre_of_the_bonded_atoms_when_clean_eV": 0.95, "largest_move_of_a_slab_atom_Å": 0.18, "wavenumbers_cm-1": "54 72 124 155 174 192 225 241 305 389 492 793", "poses_and_their_eV_above_it_on_the_structures_mesh": [["F to 1 Ti; Si to 3 Si and 2 Ti; Cl to 1 Ti", 0.0], ["Si to 2 Si and 2 Ti; F to 1 Ti; Cl to 1 Ti", 0.05], ["Si to 2 Ti; Cl to 1 Ti", 0.23], ["F to 1 Ti (×2); Si to 3 Si and 2 Ti", 0.36]], "structure_Å": "F1 0.00 0.00 1.91; Si2 0.34 1.62 1.25; F3 -0.38 2.31 2.54; Cl4 2.49 1.87 2.37; Ti(s) -0.64 -0.68 0.03; Si(s) 1.50 0.47 -0.71; Si(s) -1.40 1.71 -0.56; Si(s) 0.37 3.67 -0.11; Ti(s) 2.91 2.45 0.09"}, "run_times": ["a search for a fragment's poses with the learned potential PET-MAD (76 atoms): 427 s on 16 vCPUs (AMD EPYC).", "relaxations with a learned potential, and not DFT (76 atoms): 13 s on one shared H100.", "rev-vdW-DF2 relaxation of a slab, 5 runs (72 to 76 atoms): 31 to 160 s each on 16 vCPUs (AMD EPYC, Intel Xeon).", "rev-vdW-DF2 single point on a slab, with a search for lower electronic states, 4 runs (72 to 76 atoms): 14 to 371 s each on 16 vCPUs (AMD EPYC, Intel Xeon).", "r²SCAN+rVV10 single point on a slab, with a search for lower electronic states, 2 runs (72 to 76 atoms): 104 to 219 s each on 16 vCPUs (AMD EPYC, Intel Xeon).", "optB88-vdW single point on a slab, with a search for lower electronic states, 2 runs (72 to 76 atoms): 31 to 126 s each on 16 vCPUs (AMD EPYC, Intel Xeon).", "RPBE single point on a slab, with a search for lower electronic states, 2 runs (72 to 76 atoms): 40 to 41 s each on 16 vCPUs (AMD EPYC, Intel Xeon).", "rev-vdW-DF2 force constants of an adsorbate by finite differences in the DFT code (76 atoms): 370 s on 16 vCPUs (Intel Xeon)."]}